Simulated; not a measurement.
{"material": "amorphous Al₀.₇Si₀.₃O₁.₆₅ on monolayer WS₂", "family": "amorphous insulators on monolayer channels", "design": {"channel": "WS2", "host": "Al", "guest": "Si", "share": 0.3, "nitrogen": 0}, "what": "one periodic stack of amorphous Al₀.₇Si₀.₃O₁.₆₅ and monolayer WS₂, with two interfaces", "formula": "Al36W12H8O88S24Si15", "method": "A stack is periodic, with one perfect trigonal prismatic sheet of 12 formula units between the two faces of a film of the insulator. The film was melted and quenched alone by the learned potential PET-MAD, with every mass set to 25 u, and four hydrogens on each face, which extra anions balance (two H₂O in an oxide). Restraints kept it within 21 Å, the anions apart, and each hydrogen on an anion near its face. That potential, with D3's dispersion, laid the sheet on the film and set the stack's height. Then r²SCAN+rVV10 relaxed its atoms for up to about eight steps at Γ, and r²SCAN at one other k-point lined up the sheet and the film's middle by the potentials at their atoms. The insulator's edges are medians over 6 cells of the glass alone, which PET-MAD quenched and r²SCAN relaxed. They are from PBE0 with 1/ε∞ of exact exchange, in one snapshot of PET-MAD's zero-point and 300 K vibrations. The sheet is cut from the 2H crystal, as r²SCAN+rVV10 relaxes that. Its edges are the free sheet's in HSE06, each moved as spin–orbit coupling moves r²SCAN's. The code is our DFT code, but for the crystal, the spin–orbit shifts and the glass's ε∞, which are VASP's.", "check_against_measurements": {"summary": "This method failed its check, against 20 barriers for holes by photoemission on MoS₂ and WS₂ of one or more layers. A change of insulator was 1.31 eV off (root mean square), where 0.5 was allowed and predicting no change gives 1.28. The values were 1.0 eV off, and the worst, one each of TiO₂ and ZnO, 2.5 eV. Three changes of channel on silica were 0.95 eV off, against 0.57. Six conduction edges by internal photoemission were from 0.4 eV too low to 1.4 eV too high. These figures are from before hydrogen was tethered to the anions in the melt. The channel's gap, which the barrier for electrons subtracts, is unchecked, as are the density, the permittivity and the bonds.", "properties": {}}, "caveats": ["The barriers rest on the dipoles of the film's faces, which the potential and the assumed amount of hydrogen set, and the standard errors leave that out. The potential feels no long-range field, and nothing keeps a film unpolarised. So a stack's barriers are for the film's middle, between faces whose own can differ by 2 eV. An insulator that is grown on a sheet may meet it quite differently, and its screening of the sheet's gap isn't included.", "A stack has a gap if r²SCAN gives it over 0.3 eV at its one k-point. The others are averaged in, and the mean is unsound if they are the majority.", "By our own rule, a cell is partly crystallised if its cations' strongest Bragg peak is over half a perfect crystal's. Glassy ones have 0.15 to 0.4 of it, and some lie between.", "The hybrid's gaps of these glasses can miss those of real films by about 2 eV either way. Silica's is 9.9 eV against a measured 8.9 (Afanas'ev and Stesmans, 2000).", "The quick quench leaves defects in some films, such as molecules of water, or silicon with under four anions."], "against_photoemission": "This very pair wasn't compared. In the check's Al₂O₃ on monolayer WS₂, the barrier for holes is 0.32 eV above one group's measured value. This design may miss by another amount.", "this_stack": {"electron_barrier_ev": 1.882, "hole_barrier_ev": 3.894, "r2scan_gap_at_one_k_point_ev": 2.424}, "mean_of_all_stacks": {"electron_barrier_ev": 1.896, "hole_barrier_ev": 3.88, "percent_with_a_gap": 100.0}, "partly_crystallised": false, "strongest_bragg_peak_of_the_cations": 0.243, "closest_pair_across_without_hydrogen": {"atoms": "S–O", "angstrom": 2.64}, "hydrogens_on_no_anion": 0, "oxygens_with_two_or_more_hydrogens": 1, "silicons_with_under_four_anions": 0, "quench_ps": 14.7, "structure_from_learned_potential": {"lattice_angstrom": [[10.97, 0.0, 0.0], [-5.485, 9.5, 0.0], [0.0, 0.0, 24.914]], "sites_fractional": [["W", 0.1506, 0.6318, 0.0494], ["S", 0.8169, 0.2996, 0.9868], ["S", 0.818, 0.2985, 0.1119], ["W", 0.3164, 0.9648, 0.0494], ["S", 0.9841, 0.6321, 0.9867], ["S", 0.9841, 0.633, 0.1122], ["W", 0.152, 0.1315, 0.0484], ["S", 0.8177, 0.7982, 0.986], ["S", 0.8178, 0.7996, 0.1119], ["W", 0.3182, 0.4668, 0.0489], ["S", 0.9845, 0.1323, 0.9858], ["S", 0.9845, 0.1316, 0.1095], ["W", 0.4846, 0.7995, 0.0501], ["S", 0.1521, 0.4666, 0.9861], ["S", 0.1512, 0.4651, 0.1118], ["W", 0.4846, 0.2995, 0.0496], ["S", 0.151, 0.9648, 0.986], ["S", 0.1502, 0.9657, 0.1117], ["W", 0.6515, 0.6332, 0.0491], ["S", 0.3187, 0.2995, 0.9866], ["S", 0.3171, 0.2997, 0.1114], ["W", 0.8166, 0.9643, 0.0485], ["S", 0.4857, 0.6355, 0.9874], ["S", 0.485, 0.6319, 0.112], ["W", 0.6511, 0.1324, 0.0496], ["S", 0.3181, 0.7988, 0.9869], ["S", 0.317, 0.7991, 0.1123], ["W", 0.8173, 0.4658, 0.0495], ["S", 0.4837, 0.1325, 0.9874], ["S", 0.4832, 0.1317, 0.112], ["W", 0.9841, 0.799, 0.0491], ["S", 0.6504, 0.4657, 0.9867], ["S", 0.6508, 0.4667, 0.1121], ["W", 0.9847, 0.3002, 0.0485], ["S", 0.6497, 0.9657, 0.9865], ["S", 0.6519, 0.9663, 0.1122], ["Al", 0.0831, 0.8202, 0.753], ["O", 0.7082, 0.6258, 0.6881], ["O", 0.7444, 0.791, 0.2816], ["O", 0.2325, 0.659, 0.6021], ["O", 0.4654, 0.3665, 0.6744], ["O", 0.8818, 0.5664, 0.6205], ["O", 0.2827, 0.3805, 0.796], ["O", 0.2432, 0.4993, 0.528], ["O", 0.7237, 0.1425, 0.2741], ["Al", 0.1053, 0.515, 0.3478], ["O", 0.3344, 0.9372, 0.4062], ["O", 0.7467, 0.4105, 0.5387], ["O", 0.1962, 0.2947, 0.7126], ["O", 0.3723, 0.9664, 0.8489], ["Al", 0.6173, 0.7723, 0.3256], ["O", 0.7184, 0.8698, 0.7624], ["O", 0.744, 0.0934, 0.5682], ["Al", 0.7842, 0.8689, 0.4458], ["O", 0.4763, 0.8932, 0.7501], ["Si", 0.4854, 0.0665, 0.4186], ["Al", 0.9284, 0.2134, 0.5589], ["O", 0.7767, 0.5634, 0.4103], ["Al", 0.6165, 0.5924, 0.4337], ["Al", 0.7903, 0.4106, 0.3864], ["Al", 0.4054, 0.3096, 0.4489], ["O", 0.0118, 0.2183, 0.2266], ["Al", 0.0565, 0.129, 0.4614], ["Al", 0.901, 0.9683, 0.6227], ["O", 0.1722, 0.384, 0.6231], ["O", 0.9376, 0.7677, 0.3378], ["O", 0.5913, 0.0894, 0.3685], ["O", 0.4191, 0.257, 0.8465], ["Al", 0.8442, 0.2936, 0.8115], ["Si", 0.94, 0.6753, 0.3869], ["O", 0.1886, 0.4029, 0.3758], ["Al", 0.5802, 0.3046, 0.8116], ["O", 0.4388, 0.6142, 0.3249], ["O", 0.8776, 0.4018, 0.2382], ["Si", 0.4293, 0.1744, 0.2497], ["O", 0.7537, 0.8144, 0.6029], ["O", 0.9531, 0.8624, 0.7652], ["O", 0.7451, 0.1606, 0.7616], ["O", 0.1393, 0.1907, 0.86], ["O", 0.981, 0.4034, 0.5739], ["O", 0.9591, 0.9513, 0.4602], ["Al", 0.2371, 0.2438, 0.2616], ["O", 0.302, 0.7726, 0.4997], ["O", 0.9797, 0.8602, 0.6319], ["Al", 0.7247, 0.4137, 0.259], ["Si", 0.1698, 0.498, 0.5841], ["O", 0.7961, 0.5908, 0.2561], ["O", 0.6763, 0.367, 0.33], ["Si", 0.1529, 0.9342, 0.6395], ["O", 0.9432, 0.0771, 0.6798], ["Al", 0.7944, 0.5578, 0.7837], ["O", 0.6803, 0.7576, 0.3904], ["Al", 0.1486, 0.1877, 0.7768], ["Al", 0.5284, 0.7633, 0.7638], ["O", 0.9591, 0.5417, 0.3601], ["Al", 0.3613, 0.8289, 0.81], ["Al", 0.9572, 0.1075, 0.8529], ["O", 0.7432, 0.276, 0.625], ["O", 0.2335, 0.2249, 0.4598], ["O", 0.6758, 0.0338, 0.6748], ["Si", 0.5632, 0.4991, 0.7099], ["O", 0.4517, 0.0496, 0.2749], ["Si", 0.6014, 0.415, 0.5469], ["O", 0.3026, 0.42, 0.2487], ["O", 0.2189, 0.5557, 0.7303], ["O", 0.4282, 0.7156, 0.8222], ["O", 0.2243, 0.1135, 0.6434], ["O", 0.5755, 0.2948, 0.2242], ["Al", 0.6031, 0.9746, 0.5199], ["O", 0.8612, 0.1962, 0.869], ["Al", 0.3133, 0.3359, 0.8615], ["O", 0.2817, 0.1367, 0.2205], ["O", 0.6044, 0.1731, 0.8692], ["O", 0.8564, 0.9271, 0.857], ["Al", 0.3722, 0.6548, 0.5003], ["O", 0.203, 0.061, 0.7764], ["Al", 0.3451, 0.0869, 0.8125], ["Al", 0.8963, 0.2559, 0.2604], ["Si", 0.8389, 0.4204, 0.5918], ["O", 0.4229, 0.6891, 0.2239], ["O", 0.5451, 0.4345, 0.4883], ["Si", 0.6315, 0.0973, 0.6221], ["O", 0.4747, 0.2149, 0.4125], ["Al", 0.5688, 0.0732, 0.7269], ["O", 0.2362, 0.6396, 0.3969], ["O", 0.8073, 0.2989, 0.4269], ["O", 0.507, 0.1164, 0.662], ["O", 0.4803, 0.4401, 0.3926], ["Al", 0.4217, 0.2128, 0.6396], ["Si", 0.8648, 0.7499, 0.2773], ["O", 0.4441, 0.6074, 0.4469], ["Si", 0.0669, 0.2514, 0.352], ["O", 0.7644, 0.4021, 0.8201], ["Al", 0.089, 0.5741, 0.7663], ["O", 0.9815, 0.3222, 0.3231], ["O", 0.1217, 0.1721, 0.3156], ["O", 0.4613, 0.5718, 0.7286], ["O", 0.2218, 0.9113, 0.5872], ["O", 0.4973, 0.1549, 0.7695], ["O", 0.9658, 0.1304, 0.7811], ["Al", 0.5081, 0.3228, 0.3534], ["Al", 0.1217, 0.2149, 0.6489], ["O", 0.011, 0.1254, 0.5869], ["O", 0.7518, 0.669, 0.8187], ["O", 0.723, 0.9874, 0.4634], ["O", 0.1845, 0.754, 0.7899], ["Si", 0.3335, 0.5707, 0.2686], ["O", 0.7137, 0.7157, 0.4866], ["O", 0.013, 0.4191, 0.8001], ["O", 0.4994, 0.9695, 0.5815], ["Si", 0.8246, 0.8328, 0.8036], ["Al", 0.8374, 0.1664, 0.4418], ["Al", 0.2284, 0.7761, 0.4347], ["O", 0.1943, 0.5741, 0.2874], ["Al", 0.8066, 0.6763, 0.6285], ["O", 0.0563, 0.7421, 0.4317], ["Al", 0.6493, 0.7168, 0.5498], ["Al", 0.3137, 0.8283, 0.5714], ["O", 0.9646, 0.151, 0.399], ["O", 0.644, 0.564, 0.579], ["O", 0.6102, 0.4437, 0.7626], ["O", 0.3968, 0.491, 0.8951], ["O", 0.5416, 0.0624, 0.4772], ["Al", 0.3481, 0.5595, 0.3881], ["O", 0.5554, 0.8841, 0.3077], ["O", 0.531, 0.7766, 0.5345], ["O", 0.9545, 0.6205, 0.7492], ["O", 0.9887, 0.8469, 0.2349], ["Si", 0.2822, 0.4559, 0.7397], ["O", 0.3951, 0.2536, 0.301], ["Si", 0.5809, 0.0401, 0.3055], ["O", 0.4813, 0.2762, 0.5749], ["O", 0.9693, 0.2152, 0.4925], ["O", 0.1775, 0.8737, 0.6936], ["Al", 0.8214, 0.0612, 0.7315], ["H", 0.9605, 0.4926, 0.2325], ["H", 0.9853, 0.1697, 0.1925], ["H", 0.072, 0.9316, 0.2459], ["H", 0.4639, 0.7842, 0.2375], ["H", 0.773, 0.144, 0.8879], ["H", 0.5992, 0.2042, 0.9052], ["H", 0.4113, 0.5726, 0.8744], ["H", 0.5097, 0.075, 0.8649]]}, "structure_after_r2scan": {"lattice_angstrom": [[10.97, 0.0, 0.0], [-5.485, 9.5, 0.0], [0.0, 0.0, 24.914]], "sites_fractional": [["W", 0.1393, 0.6248, 0.0482], ["S", 0.8051, 0.2925, 0.9854], ["S", 0.8069, 0.2917, 0.111], ["W", 0.3045, 0.9575, 0.0483], ["S", 0.9724, 0.6249, 0.9852], ["S", 0.9727, 0.6256, 0.1112], ["W", 0.1406, 0.1244, 0.0473], ["S", 0.8055, 0.7908, 0.9846], ["S", 0.8061, 0.792, 0.1112], ["W", 0.3068, 0.4599, 0.0477], ["S", 0.9724, 0.1241, 0.9845], ["S", 0.9726, 0.1241, 0.1089], ["W", 0.4729, 0.7927, 0.0494], ["S", 0.1405, 0.4596, 0.9844], ["S", 0.1394, 0.4582, 0.111], ["W", 0.4731, 0.2926, 0.0486], ["S", 0.1395, 0.9575, 0.9843], ["S", 0.1385, 0.9583, 0.1111], ["W", 0.6397, 0.6258, 0.0482], ["S", 0.3073, 0.2926, 0.9851], ["S", 0.3055, 0.2926, 0.1106], ["W", 0.8046, 0.9567, 0.0476], ["S", 0.4743, 0.6296, 0.9864], ["S", 0.4732, 0.6245, 0.1114], ["W", 0.6394, 0.125, 0.0486], ["S", 0.3064, 0.7915, 0.9855], ["S", 0.3046, 0.7915, 0.1118], ["W", 0.8056, 0.4587, 0.0484], ["S", 0.4719, 0.1251, 0.9862], ["S", 0.4716, 0.1243, 0.1113], ["W", 0.9726, 0.7922, 0.0479], ["S", 0.6391, 0.4587, 0.985], ["S", 0.6396, 0.4596, 0.1114], ["W", 0.9733, 0.2928, 0.0473], ["S", 0.6379, 0.9583, 0.9852], ["S", 0.6406, 0.9591, 0.1118], ["Al", 0.0857, 0.8206, 0.7527], ["O", 0.7106, 0.629, 0.6882], ["O", 0.7407, 0.7836, 0.2816], ["O", 0.2344, 0.6618, 0.6022], ["O", 0.4677, 0.3698, 0.6748], ["O", 0.8841, 0.5692, 0.6208], ["O", 0.2855, 0.3823, 0.796], ["O", 0.2439, 0.5024, 0.5278], ["O", 0.7299, 0.1403, 0.2739], ["Al", 0.1082, 0.5166, 0.3485], ["O", 0.3388, 0.939, 0.406], ["O", 0.7493, 0.4126, 0.5389], ["O", 0.1978, 0.2973, 0.7126], ["O", 0.3746, 0.9686, 0.8489], ["Al", 0.6174, 0.7721, 0.3259], ["O", 0.7219, 0.8719, 0.7627], ["O", 0.746, 0.0961, 0.5685], ["Al", 0.7873, 0.8712, 0.4461], ["O", 0.4802, 0.8959, 0.7508], ["Si", 0.4894, 0.0697, 0.4181], ["Al", 0.9309, 0.2155, 0.5599], ["O", 0.7795, 0.5659, 0.4104], ["Al", 0.619, 0.5946, 0.4339], ["Al", 0.7927, 0.4121, 0.3866], ["Al", 0.4081, 0.3114, 0.449], ["O", 0.0252, 0.2139, 0.2287], ["Al", 0.059, 0.1314, 0.4626], ["Al", 0.903, 0.9703, 0.6235], ["O", 0.1741, 0.3857, 0.6225], ["O", 0.9415, 0.77, 0.3378], ["O", 0.595, 0.0926, 0.3678], ["O", 0.4224, 0.2595, 0.8461], ["Al", 0.8491, 0.2965, 0.8116], ["Si", 0.943, 0.6769, 0.3868], ["O", 0.19, 0.4039, 0.3776], ["Al", 0.584, 0.3062, 0.8121], ["O", 0.4396, 0.6146, 0.3256], ["O", 0.8807, 0.398, 0.2378], ["Si", 0.4287, 0.179, 0.251], ["O", 0.7566, 0.8167, 0.6029], ["O", 0.9567, 0.8639, 0.765], ["O", 0.7495, 0.164, 0.7616], ["O", 0.1431, 0.1922, 0.8599], ["O", 0.9827, 0.4057, 0.5745], ["O", 0.9615, 0.9536, 0.4618], ["Al", 0.2186, 0.2378, 0.258], ["O", 0.3051, 0.776, 0.4998], ["O", 0.9822, 0.8629, 0.6327], ["Al", 0.7289, 0.4146, 0.2586], ["Si", 0.1715, 0.5008, 0.5841], ["O", 0.807, 0.5928, 0.2565], ["O", 0.6799, 0.3694, 0.33], ["Si", 0.1555, 0.9366, 0.6395], ["O", 0.9458, 0.0798, 0.6804], ["Al", 0.798, 0.5593, 0.784], ["O", 0.6828, 0.7604, 0.3908], ["Al", 0.1522, 0.1903, 0.7771], ["Al", 0.532, 0.7661, 0.7645], ["O", 0.9618, 0.5428, 0.3607], ["Al", 0.3642, 0.8309, 0.8106], ["Al", 0.961, 0.109, 0.8536], ["O", 0.7454, 0.2786, 0.6254], ["O", 0.2363, 0.227, 0.4609], ["O", 0.6779, 0.0356, 0.675], ["Si", 0.5665, 0.502, 0.7106], ["O", 0.4561, 0.0538, 0.2743], ["Si", 0.6038, 0.417, 0.5472], ["O", 0.3023, 0.4189, 0.2497], ["O", 0.2226, 0.5585, 0.7298], ["O", 0.431, 0.7175, 0.8224], ["O", 0.2271, 0.1158, 0.6436], ["O", 0.576, 0.2986, 0.2253], ["Al", 0.605, 0.9769, 0.52], ["O", 0.8649, 0.198, 0.8686], ["Al", 0.3168, 0.3377, 0.8617], ["O", 0.2803, 0.1373, 0.2211], ["O", 0.6077, 0.1765, 0.8687], ["O", 0.8607, 0.9286, 0.857], ["Al", 0.3744, 0.6576, 0.5004], ["O", 0.2073, 0.065, 0.7754], ["Al", 0.3479, 0.089, 0.8123], ["Al", 0.9029, 0.2544, 0.2605], ["Si", 0.8411, 0.4231, 0.5923], ["O", 0.425, 0.6884, 0.2245], ["O", 0.5474, 0.4361, 0.4887], ["Si", 0.6333, 0.0991, 0.6224], ["O", 0.4786, 0.2177, 0.4127], ["Al", 0.5724, 0.0757, 0.7274], ["O", 0.2394, 0.6412, 0.3975], ["O", 0.8095, 0.3011, 0.4276], ["O", 0.5093, 0.1186, 0.6623], ["O", 0.4834, 0.4425, 0.3931], ["Al", 0.4243, 0.2155, 0.6405], ["Si", 0.8672, 0.7514, 0.2775], ["O", 0.4471, 0.6099, 0.4475], ["Si", 0.0701, 0.2522, 0.3535], ["O", 0.7686, 0.4044, 0.8202], ["Al", 0.0928, 0.5763, 0.7662], ["O", 0.9857, 0.3226, 0.3232], ["O", 0.1242, 0.1715, 0.3179], ["O", 0.4649, 0.5744, 0.7295], ["O", 0.223, 0.9138, 0.5867], ["O", 0.5011, 0.1577, 0.7694], ["O", 0.9691, 0.1322, 0.7817], ["Al", 0.511, 0.3255, 0.353], ["Al", 0.1245, 0.2173, 0.649], ["O", 0.0129, 0.1267, 0.5874], ["O", 0.7547, 0.6705, 0.8185], ["O", 0.7258, 0.9893, 0.4642], ["O", 0.1877, 0.756, 0.7897], ["Si", 0.3346, 0.5702, 0.2691], ["O", 0.716, 0.7178, 0.4869], ["O", 0.0181, 0.4218, 0.8002], ["O", 0.501, 0.9716, 0.5815], ["Si", 0.8284, 0.8344, 0.8036], ["Al", 0.8393, 0.1687, 0.4427], ["Al", 0.2317, 0.7785, 0.4346], ["O", 0.1959, 0.5746, 0.2879], ["Al", 0.8093, 0.6792, 0.6289], ["O", 0.0598, 0.7448, 0.4316], ["Al", 0.6514, 0.7188, 0.5501], ["Al", 0.3156, 0.8311, 0.5715], ["O", 0.9661, 0.1526, 0.4003], ["O", 0.6467, 0.5662, 0.5791], ["O", 0.6143, 0.4456, 0.7627], ["O", 0.4008, 0.4938, 0.8941], ["O", 0.5455, 0.0655, 0.477], ["Al", 0.3506, 0.5595, 0.3888], ["O", 0.5564, 0.885, 0.3082], ["O", 0.533, 0.7787, 0.535], ["O", 0.9575, 0.6216, 0.7489], ["O", 0.986, 0.8616, 0.2363], ["Si", 0.2851, 0.4581, 0.7401], ["O", 0.395, 0.2538, 0.3024], ["Si", 0.5838, 0.0419, 0.3047], ["O", 0.4844, 0.2782, 0.5757], ["O", 0.9716, 0.2181, 0.4934], ["O", 0.1806, 0.8752, 0.6933], ["Al", 0.8251, 0.0635, 0.7324], ["H", 0.9622, 0.4891, 0.2307], ["H", 0.9969, 0.1651, 0.1944], ["H", 0.0842, 0.9183, 0.2449], ["H", 0.4638, 0.7837, 0.2377], ["H", 0.7797, 0.1495, 0.8896], ["H", 0.6064, 0.2096, 0.9047], ["H", 0.415, 0.5758, 0.8737], ["H", 0.5141, 0.0786, 0.8657]]}, "definitions": "The barrier for holes is the channel's valence edge less the insulator's, and that for electrons is the insulator's conduction edge less the channel's. By our own rule, the glass's valence edge passes over one filled level for every 20 anions, which in oxides usually puts it 0.2 to 0.7 eV under the highest, and with nitrogen can put it further. Its conduction edge passes over up to as many empty levels that are spread over fewer than ten atoms.", "run_times": ["r²SCAN and HSE06 on the channel in our DFT code, 2 runs (3 to 12 atoms): 22 to 28 s each on 16 vCPUs (AMD EPYC, Intel Xeon).", "melt, quench and vibrations of the glass with PET-MAD, 6 runs (122 atoms): 1,939 to 2,261 s each on 4 vCPUs (AMD EPYC, Intel Xeon).", "r²SCAN relaxation of the glass in our DFT code, 6 runs (122 atoms): 97 to 336 s each on 16 vCPUs (AMD EPYC, Intel Xeon).", "levels of the glass in our DFT code, once with HSE06 and twice with dielectric-dependent PBE0, 6 runs (122 atoms): 254 to 381 s each on 16 vCPUs (Intel Xeon).", "melt and quench of the film with PET-MAD, 16 runs (147 atoms): 2,359 to 2,968 s each on 4 vCPUs (AMD EPYC).", "relaxation of the sheet on the film with PET-MAD and D3, 16 runs (183 atoms): 228 to 1,044 s each on 4 vCPUs (AMD EPYC, Intel Xeon).", "r²SCAN+rVV10 relaxation of the stack in our DFT code, 16 runs (183 atoms): 60 to 140 s each on 16 vCPUs (AMD EPYC, Intel Xeon)."]}